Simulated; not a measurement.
{"formula": "GdC2", "space_group": "I4/mmm", "property": "optical response and colour of a metal", "method": {"name": "r²SCAN", "program": "dft", "known_error": "In our tests on 21 metals, its reflectance near 633 nm missed the measured one by 4 percentage points in the median, but by 19 to 28 in copper, TiN and AuAl₂, and in an earlier test by 38 in VN."}, "notes": ["The spectrum is that of independent particles, without local fields or spin–orbit coupling. The free electrons' damping isn't calculated, but taken as 0.1 eV. The transitions between bands are smeared by 0.1 eV, and their lifetimes, which would smooth peaks and dips, are left out.", "A reflectance is a flat surface's at normal incidence, and the colour is that of its mirror reflection in daylight. They and ε are means over polarisations. The film is free-standing and has that mean ε, and the sunlight is AM1.5G. The sphere is far smaller than the wavelength, and a value for a range is a mean over photon energy.", "These are the figures of the magnetic order that is given, and can change much with that order. The plasma energy and colour can be far off if the moments are false. r²SCAN misplaces the f levels of Gd, so the transitions from or to them are unreliable.", "The lowest plasmon is taken as the first energy at which ε₁ rises through zero with an ε₂ under 2, or under 5 if that zero is sharp. The strongest peak of energy loss can lie far higher.", "The remaining notes are on the crystal's structure and ground state.", "A real form can lie above another if it is made at high pressure or temperature. DFT can also misrank two forms, as r²SCAN puts rutile above anatase, and hcp Co above bcc.", "r²SCAN can choose the wrong magnetic order in a metal."], "caution": "The crystal's structure or ground state is in some doubt; see the notes after the results.", "values": {"unscreened_plasma_energy_of_free_electrons_eV": 5.94, "polarisation_of_plasmon_and_onset": "none, as they are those of the mean ε", "lowest_plasmon_eV": 3.12, "interband_onset_eV": null, "width_of_clear_window_above_plasmon_eV": 0.26, "reflectance_percent": {"450 nm": 54, "550 nm": 62, "633 nm": 62, "650 nm": 65}, "permittivity_at_633_nm": {"ε1": -5.1, "ε2": 3.9}, "interband_ε2": {"0.5 eV": 27, "0.75 eV": 25, "1 eV": 7.0, "1.25 eV": 3.0, "1.5 eV": 1.6, "2 eV": 3.7, "3 eV": 0.96, "5 eV": 2.5}, "plasmonic_quality_−ε1/ε2_at_633_nm": 1.3, "colour_CIELAB": {"L*": 83, "a*": -5, "b*": 8, "C*": 10}, "sunlight_absorbed_by_an_opaque_piece_percent": 26, "daylight_through_a_10_nm_film_percent": 65, "width_of_hyperbolic_range_eV": 0.0, "absorption_of_a_small_sphere_in_water_um2_per_um3": {"400 to 700 nm": 66, "700 to 1350 nm": 6.3}, "mean_interband_ε2_from_800_to_2500_nm": 13}, "structure": {"cell": {"a": 3.723, "c": 6.266}, "sites": [["Gd", "2a", 0, 0, 0], ["C", "4e", 0, 0, 0.397]], "relaxed_in": "r²SCAN", "starting_structure": "a calculated one from the Materials Project"}, "ground_state": {"method": "r²SCAN", "program": "dft", "energy_above_hull_meV_per_atom": 31, "magnetic_order": "antiferromagnetic"}, "notes_on_the_results": {"notes": ["The free electrons' plasma energy is 5.94 eV (5.9 across c and 6.0 along c). With the transitions between bands, the lowest plasmon lies at 3.12 eV, where the mean ε₁ rises through zero and ε₂, with the free electrons' part, is 1.1. By axis, the lowest plasmons are: 2.98 eV across c and 3.34 eV along c.", "Up to 8 eV, the mean ε₂ of the transitions between bands has local peaks of 39 at 0.6 eV and 4.0 at 2.1 eV. It is already over 1 at 0.3 eV, the lowest energy that is looked at, so no onset is given. But it falls under 1 higher up. Counting only energies below 5 eV, it stays there longest from 2.90 eV, and that stretch ends at 3.37 eV. It stays under 1 from the plasmon up to 3.37 eV, which is a clear window of 0.26 eV.", "At 633 nm, by axis, ε is −3.5 + 3.9i across c and −8.2 + 3.9i along c. Depending on the polarisation, it reflects 54% across c and 77% along c, a contrast of 23 points.", "Between 0.5 and 5 eV, a small sphere of it in water absorbs with its most prominent peak at 2.72 eV, where its cross-section for each volume is 104 μm² per μm³ and ε is −3.7 + 1.6i for the polarisation that absorbs most. The sphere's plasmon needs ε₁ near −3.5 and a small ε₂.", "From 2.99 eV to 3.33 eV, ε₁ is negative for one polarisation and positive for another. But to count as hyperbolic it has to be larger in size than ε₂ in both, and no such range is 0.05 eV wide. Within that stretch it comes nearest at 3.20 eV, where ε is 0.87 + 1.1i across c and −0.70 + 0.93i along c.", "The remaining notes are on the crystal's structure and ground state.", "The crystal lies 31 meV per atom above another structure of this formula, one from our own calculations in space group Immm."]}, "run_times": {"this_property": ["r²SCAN single point with independent-particle optics (6 atoms, 2,744 k-points, 52 empty bands, spin-polarised): 4.5 min on 16 vCPUs (AMD EPYC)."]}}